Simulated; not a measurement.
{"formula": "BaAl2Se2S2", "space_group": "Cccm", "property": "relaxed structure and formation energy", "method": {"name": "r²SCAN+rVV10", "program": "dft", "known_error": "On compounds with a large volume per atom in our tests, it missed measured formation enthalpies by 0.06 eV per atom and volumes by 1.7% on average. Its competing phases and elements may have used one too. Put on one zero, their energies agreed within 0.13 meV per atom in nine of ten, but about one magnetic run in fifty ended in another state."}, "notes": ["A learned potential took the relaxation's first steps, and DFT finished it. No distortion of lower symmetry was looked for, except any that an order of spins or orbitals brings, so the crystal may be unstable against one.", "The hull is built from a list of measured and predicted phases of these elements, in the same method. Most of those were relaxed by a learned potential and then loosely by DFT, which in a few left the potential's cell as it was.", "The formation energy is relative to bcc Ba, fcc Al, trigonal Se and orthorhombic S₈.", "Our list of phases has no other structure of this formula, so none was compared.", "The gap in r²SCAN+rVV10 is typically 20 to 30% too narrow, by our tests."], "structure": {"cell": {"a": 6.068, "b": 11.181, "c": 11.15}, "sites": [["Ba", "4a", 0, 0, 0.25], ["Al", "8l", 0.0075, 0.2589, 0], ["Se", "8k", 0.25, 0.25, 0.3374], ["S", "8l", 0.235, 0.0963, 0]], "relaxed_in": "r²SCAN+rVV10", "before_relaxation": {"source": "a calculated one, made by putting other elements into a structure from the Materials Project or the Crystallography Open Database and relaxing it with the learned potential PET-OMat", "space_group": "Cccm", "cell": {"a": 6.112, "b": 11.445, "c": 11.354}, "sites": [["Ba", "4a", 0, 0, 0.25], ["Al", "8l", 0.0079, 0.2591, 0], ["Se", "8k", 0.25, 0.25, 0.3385], ["S", "8l", 0.2331, 0.099, 0]]}}, "values": {"formation_energy_eV_per_atom": -1.62, "energy_above_hull_meV_per_atom": 7, "cohesive_energy_eV_per_atom": 4.66, "band_gap_eV": 3.64, "gap_is_direct": true, "least_direct_gap_eV": 3.64, "density_g_per_cm3": 3.63, "volume_Å3_per_atom": 27.02, "magnetic_order": "none", "dimensions_of_bonding": 3, "is_polar": false, "nearest_neighbours_Å": {"Al–S": 2.25, "Al–Se": 2.4, "Ba–S": 3.31}, "neighbours": {"Ba": "4 S at 3.31 Å and 4 Se at 3.33 Å", "Al": "2 S at 2.25 and 2.28 Å and 2 Se at 2.40 Å [AlS₂Se₂ tetrahedron, angles 98 to 119°]", "Se": "2 Al at 2.40 Å (82° apart) and 2 Ba at 3.33 Å", "S": "2 Al at 2.25 and 2.28 Å (81° apart) and 2 Ba at 3.31 Å"}, "shortest_distances_of_other_pairs_Å": {"Al–Al": 2.95}, "lowest_mixture_of_other_formulas": [{"formula": "BaAl2S4", "space_group": "Fddd", "share_of_atoms": 0.5, "formation_energy_eV_per_atom": -1.737, "structure_is_from": "OQMD"}, {"formula": "BaAl2Se4", "space_group": "Cccm", "share_of_atoms": 0.5, "formation_energy_eV_per_atom": -1.517, "structure_is_from": "the Materials Project"}], "energy_above_that_mixture_meV_per_atom": 7}, "notes_on_the_results": {"notes": ["Through its 4 Se and 4 S, Ba shares edges with 2 Ba and 4 Al, and corners with 4 Ba and 8 Al. Through its 2 Se and 2 S, Al shares edges with 2 Ba and 2 Al, and corners with 4 Ba.", "No moments survive from a start with parallel spins.", "The band gap is direct, at Γ."]}, "run_times": {"relaxation_and_ground_state": ["The learned potential PET-MAD, first guess at the structure, which DFT may not use (14 atoms): 17 s on 4 vCPUs (Intel Xeon).", "r²SCAN+rVV10 single point, 2 runs (14 atoms): 12 s (108 k-points) and 24 s (24 k-points, spin-polarised) on 4 vCPUs (Intel Xeon).", "r²SCAN+rVV10 relaxation (14 atoms, 24 k-points, 7 steps): 21 s on 4 vCPUs (Intel Xeon 6975P-C).", "r²SCAN+rVV10 single point with band energies (14 atoms, 24 k-points, bands at 50 k-points): 6 s on 16 vCPUs (AMD EPYC).", "r²SCAN+rVV10 single point with band energies, 2 runs (14 atoms, 24 k-points): 8 s (bands at 10 k-points) and 9 s (bands at 6 k-points) on 4 vCPUs.", "Together these used 7.7 vCPU-minutes."]}}